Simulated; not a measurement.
{"formula": "YWN2", "space_group": "Pnma", "property": "band gap", "method": {"name": "HSE06, without phonons or spin–orbit coupling, but for the values that name the coupling", "program": "dft", "known_error": "In our tests HSE06 closed several narrow gaps, of up to 0.3 eV, and an optical one of 0.75 eV. A zero can also be false where the real crystal has a lower symmetry."}, "notes": ["The calculation keeps the crystal's symmetry, so it could miss a gap that needs orbitals or charges to order, or atoms to pair."], "structure": {"cell": {"a": 5.715, "b": 3.191, "c": 10.5}, "sites": [["Y", "4c", 0.0785, 0.25, 0.1458], ["W", "4c", 0.4358, 0.25, 0.9065], ["N", "4c", 0.1651, 0.25, 0.7503], ["N", "4c", 0.2617, 0.25, 0.4927]], "relaxed_in": "r²SCAN", "starting_structure": "a calculated one, made by putting other elements into a structure from the Materials Project or the Crystallography Open Database and relaxing it with the learned potential PET-OMat"}, "values": {"band_gap_eV": 0.0, "band_gap_with_spin_orbit_eV": 0.0}, "ground_state": {"method": "r²SCAN", "program": "dft", "energy_above_hull_meV_per_atom": 0, "band_gap_eV": 0.0, "band_gap_with_spin_orbit_eV": 0.0, "magnetic_order": "none"}, "notes_on_the_results": {"notes": ["When HSE06 is made self-consistent with spin–orbit coupling, any gap is still under 0.05 eV."]}, "run_times": {"this_property": ["HSE06 single point with band energies (16 atoms, 135 k-points, bands at 6 k-points): 2.9 min on 16 vCPUs (AMD EPYC).", "HSE06 single point (16 atoms, 135 k-points): 77 s on 16 vCPUs (AMD EPYC).", "HSE06+SOC single point with band energies (16 atoms, 135 k-points, bands at 2 k-points): 7.2 min on 32 vCPUs (AMD EPYC).", "Together these used 5.0 vCPU-hours."]}}